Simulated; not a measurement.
{"formula": "Ce2NpPuP4", "space_group": "P2/m", "property": "band gap", "method": {"name": "HSE06, without phonons or spin–orbit coupling", "program": "dft", "known_error": "In our tests HSE06 closed several narrow gaps, of up to 0.3 eV, and an optical one of 0.75 eV. A zero can also be false where the real crystal has a lower symmetry."}, "notes": ["The run keeps the crystal's symmetry, so it could miss a gap that needs orbitals or charges to order.", "The remaining notes are on the crystal's structure and ground state.", "r²SCAN leaves the 4f electron of trivalent Ce at the Fermi level, which can make an insulator a metal. A partly filled 4f shell has several states in r²SCAN, and a calculation can end in one that is up to 0.1 eV per atom above the lowest.", "A partly filled 5f shell has several states in r²SCAN, and a calculation can end in one that is up to 0.1 eV per atom above the lowest, with another gap and another ranking of the magnetic orders. In our tests, r²SCAN's volumes for metals with moments on uranium, plutonium or americium ran from 6% too small to 15% too large.", "The ground state's moments on neptunium and plutonium are the spins alone, without the orbital moments that spin–orbit coupling brings. The real moments on neptunium and plutonium, and their order, may be quite different, and in many such metals they vanish.", "r²SCAN can give a metal moments that are too large, or that the real one lacks, and can choose the wrong order."], "caution": "Some of these results are doubtful; see the notes after them.", "values": {"band_gap_eV": 0.0}, "structure": {"cell": {"a": 7.153, "b": 4.115, "c": 7.153, "beta": 109.38}, "sites": [["Ce", "1a", 0, 0, 0], ["Ce", "1f", 0, 0.5, 0.5], ["Np", "1e", 0.5, 0.5, 0], ["Pu", "1g", 0.5, 0, 0.5], ["P", "2m", 0.2566, 0, 0.7531], ["P", "2n", 0.2557, 0.5, 0.2511]], "relaxed_in": "r²SCAN", "starting_structure": "a calculated one from the Alexandria database"}, "ground_state": {"method": "r²SCAN", "program": "dft", "energy_above_hull_meV_per_atom": 15, "band_gap_eV": 0.0, "magnetic_order": "ferrimagnetic", "kind_of_order_is_decided_in_this_method": false}, "notes_on_the_results": {"notes": ["Neither spin has a gap at the Fermi level in HSE06.", "The moments change markedly in HSE06: one on Ce is 0.97 μB and has turned over, against 0.84 μB in r²SCAN.", "The remaining notes are on the crystal's structure and ground state.", "The magnetic order is undecided, since the states that were compared may fill their orbitals differently.", "An earlier run with moments ended about 10 meV per atom below the ground state that is given, in a state of the electrons that the final runs didn't find again. So the crystal's energy is probably too high by about that, and the differences between its magnetic orders are in doubt.", "In its magnetic order, a distortion shifts atoms by up to 0.02 Å, which is averaged out in the structure that is given.", "Spin–orbit coupling, which is left out, splits the 5f bands of neptunium and plutonium, and DFT can miss strong correlation in them, so the real states at the Fermi level may be quite different."]}, "run_times": {"this_property": ["HSE06 single point with band energies, with its SCF unconverged, 7 runs (16 atoms, 40 k-points, bands at 11 k-points, spin-polarised): 1.8 to 5.9 min each on 32 vCPUs (AMD EPYC), summing to 28 min.", "HSE06 single point with band energies (16 atoms, 40 k-points, bands at 11 k-points, spin-polarised): 1.8 h on 32 vCPUs (AMD EPYC).", "PBEsol+U single point, with its SCF unconverged, 3 runs (16 atoms, 6 k-points, spin-polarised): 1.8 to 9.6 min each on 4 vCPUs (AMD EPYC), summing to 14 min.", "PBEsol+U single point, 3 runs (16 atoms, 6 k-points, spin-polarised): 1.8 to 5.7 min each on 4 vCPUs (AMD EPYC), summing to 9.4 min.", "PBEsol+U search for the lowest filling of the orbitals (16 atoms, 6 k-points, spin-polarised, light settings): 14 min on 4 vCPUs (AMD EPYC).", "Together these used 74 vCPU-hours."]}}